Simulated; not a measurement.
{"formula": "HfNi15Al4", "space_group": "P4/mmm", "property": "plasma frequency and Fermi velocity", "method": {"name": "r²SCAN", "program": "The DFT code and BoltzTraP2 26.3.1", "known_error": "In our tests on 28 metals, its plasma frequencies missed the measured ones by 13% in the median and were mostly too high, most of all in the magnets Fe and FeSn, at 1.7 and 2.6 times the measured."}, "notes": ["BoltzTraP2 interpolated the bands from 588 irreducible k-points. The sums over the Fermi surface are at 300 K, without spin–orbit coupling. The plasma frequency is Drude's, unscreened. All electrons are taken to have one mean free path λ, which isn't calculated. Correlations that make electrons heavier are left out.", "These are the figures of the magnetic order that is given, and can change much with that order.", "The remaining notes are on the crystal's structure and ground state.", "r²SCAN can give a metal moments that are too large, or that the real one lacks, and can choose the wrong order."], "caution": "The crystal's structure or ground state is in some doubt; see the notes after the results.", "values": {"plasma_frequency_eV": 2.91, "rms_fermi_velocity_1e5_m_per_s": 2.57, "resistivity_times_mean_free_path_1e-16_ohm_m2": 18.5, "lowest_plasma_frequency_eV": 2.02, "highest_plasma_frequency_eV": 3.27, "resistivity_times_mean_free_path_along_best_axis_1e-16_ohm_m2": 14.7, "resistivity_times_mean_free_path_along_worst_axis_1e-16_ohm_m2": 38.2, "spin_polarisation_of_current_percent": 3}, "structure": {"cell": {"a": 3.576, "c": 17.65}, "sites": [["Hf", "1a", 0, 0, 0], ["Ni", "1c", 0.5, 0.5, 0], ["Ni", "2e", 0, 0.5, 0.5], ["Ni", "2h", 0.5, 0.5, 0.2056], ["Ni", "2h", 0.5, 0.5, 0.4016], ["Ni", "4i", 0, 0.5, 0.1081], ["Ni", "4i", 0, 0.5, 0.3035], ["Al", "2g", 0, 0, 0.2061], ["Al", "2g", 0, 0, 0.4018]], "relaxed_in": "r²SCAN", "starting_structure": "a calculated one from the Alexandria database"}, "ground_state": {"method": "r²SCAN", "program": "dft", "energy_above_hull_meV_per_atom": 7, "magnetic_order": "ferromagnetic", "kind_of_order_is_decided_in_this_method": false}, "notes_on_the_results": {"notes": ["The plasma frequency is 3.27 eV in the ab plane and 2.02 along c, with a root mean square of 2.91.", "The resistivity times λ is 14.7 × 10⁻¹⁶ Ω m² in the ab plane and 38.2 along c, with a harmonic mean of 18.5.", "The mean plasma frequency is 2.09 eV for the majority spin and 2.02 eV for the minority spin, which add in squares. In these sums the two spins have 0.09 and 0.46 states per eV and atom, with root-mean-square velocities of 4.55 and 1.96 × 10⁵ m/s. With one relaxation time, the current's spin polarisation is 3%, in favour of the majority spin.", "The remaining notes are on the crystal's structure and ground state.", "The magnetic order is undecided, since the lowest states are too close to rank with confidence."]}, "run_times": {"this_property": ["r²SCAN single point with band energies, 13 runs (20 atoms, 968 k-points, spin-polarised): from 50 s to 4.2 min (both of those: bands at 160 k-points) on 16 vCPUs, summing to 19 min.", "BoltzTraP2, band interpolation and Boltzmann transport, 4 runs (20 atoms, 34 bands): from 6 s (45 irreducible k-points) to 10 s (588 irreducible k-points) on 4 vCPUs (AMD EPYC), summing to 34 s.", "Together these used 5.2 vCPU-hours."]}}